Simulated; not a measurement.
{"formula": "Sr2MgWO6", "space_group": "I4/m", "property": "point defect", "of": {"defect": "Nb on W's site"}, "method": {"name": "r²SCAN supercell at one k-point, searched from several starting structures in PBEsol, relaxed in VASP, given its energies by single points in our DFT code, corrected for its size, and set against HSE06's band edges", "program": "VASP 6.6.1 for the supercells' structures, with our DFT code for their energies, our DFT code for the band edges and the permittivity, and pydefect 0.10.1 for the correction", "known_error": "Twenty-four acceptors' levels were 0.26 eV from measured ones on average, and mostly too deep, and localised holes were up to 0.8 eV too deep; formation energies were 0.5 eV off for Schottky and Frenkel pairs, nearly all in halides, and a like calculation of neutral oxygen vacancies was 0.8 eV off. All those tests but the oxygen vacancies' had VASP's energies for the supercells, and not our DFT code's. The cells weren't relaxed again in our DFT code, which would usually change the energies only slightly. A capture's relaxation and emission peak are more sensitive to that."}, "notes": ["Charges from +1 to −1 were calculated, in a supercell of 60 atoms whose images lie 9.7 Å apart. There, at one mean-value k-point, away from Γ, VASP relaxed ten defect structures with PBEsol, and then, with r²SCAN, the best at each charge that the defect held. A relaxation stops, often at its first step in the second functional, once it is predicted to gain under 4 meV more in the first or 8 meV in the second, and that gain is counted. One that runs out of steps may have up to 50 meV left. The size correction (after Kumagai and Oba) uses a static permittivity of 19 to 22 by axis.", "Where Nb has a partly filled d or f shell, its levels are less sure, since r²SCAN misplaces such a shell.", "The remaining notes are on the crystal's structure and ground state.", "In a wide-gap oxide of Ti, V, Nb, Ta, Mo or W, the gap in r²SCAN is typically 0 to 15% below the measured edge of absorption, by our tests."], "caution": "Some of these results are doubtful; see the notes after them.", "values": {"host_band_gap_eV": 4.46, "stable_charges": null, "transition_levels": [{"charges": "+1/0", "above_valence_band_eV": null, "below_conduction_band_eV": null}, {"charges": "0/-1", "above_valence_band_eV": null, "below_conduction_band_eV": null}], "formation_energy_with_fermi_level_at_valence_band_top_eV": {"+1": null, "0": 1.19, "-1": 2.22}, "formation_energy_with_fermi_level_in_mid_gap_eV": 0.0, "growth_for_these_energies": {"favours_the_defect": "most", "chemical_potentials_from_elements_at_0_K_eV": {"Nb": -9.49, "W": -9.04}, "in_equilibrium_with": ["O₂ gas at 1000 K and 1 bar", "solid MgO from the Materials Project", "solid SrO from the Materials Project", "solid Sr₃MgNb₂O₉ from our own calculations"]}, "unpaired_electrons": {"+1": null, "0": 1, "-1": 0}, "capture_of_a_carrier": {"charge_before": 0, "captures": "electron", "zero_phonon_line_eV": 3.42, "relaxation_energy_eV": 1.12, "mean_phonon_energy_meV": 51, "huang_rhys_factor": 21.9, "classical_barrier_to_nonradiative_capture_eV": 1.18, "emission_peak_if_radiative_eV": 2.3, "emission_width_at_300_K_eV": 0.65}}, "structure": {"cell": {"a": 5.57, "c": 7.971}, "sites": [["Sr", "4d", 0, 0.5, 0.25], ["Mg", "2a", 0, 0, 0], ["W", "2b", 0, 0, 0.5], ["O", "4e", 0, 0, 0.259], ["O", "8h", 0.2238, 0.2946, 0]], "relaxed_in": "r²SCAN", "starting_structure": "a calculated one from the Materials Project"}, "ground_state": {"method": "r²SCAN", "program": "our DFT code", "energy_above_hull_meV_per_atom": 0, "magnetic_order": "none"}, "notes_on_the_results": {"notes": ["Aligned by the mean electrostatic potential, HSE06's valence-band top lies 0.74 eV below r²SCAN's, and its conduction-band bottom 0.38 eV above r²SCAN's, whose gap is 3.34 eV with the supercell's settings. These values leave out spin–orbit coupling, which narrows the ground state's gap by 0.02 eV. Unless it is said below, a deep level stays put while those edges move, so its depth changes by that edge's shift.", "The formation energies and levels are from single points in our DFT code with r²SCAN, at the same k-point, on the structures that VASP relaxed: the perfect cell's and the defect's at charges of +1, 0 and −1, and also as the trapped hole distorts it. The elements' energies are our DFT code's too, as the chemical potentials are. The structures, the spins, the orbitals that decide which states count and the relaxation that follows a capture are VASP's. So are r²SCAN's own gap and band edges above, and the energy by which the perfect crystal traps a carrier, which therefore compares only roughly with the energies here.", "The level (+1/0) isn't settled, since if the localised hole comes out too deep, it comes out too near the valence band. At the level (0/−1) the hole is localised on a single O (one with 1 Mg, 1 Nb and 4 Sr neighbours). Its energy is taken from the orbital that it empties, in the distorted cell with that orbital filled, since r²SCAN would spread it out, and moves with the valence-band top from r²SCAN to HSE06.", "At a charge of −1, it has 6 O at 1.99 Å, where W had 6 O at 1.92 Å. At a charge of +1, it has 6 O at 1.88 to 2.21 Å, where W had 6 O at 1.92 Å, and one O atom has moved 1.2 Å off its site, and two O have formed a bond of 1.50 Å. At a charge of 0 the defect has the localised hole. 68% of its orbital is on one O, with 19% in all on two more O nearby. The first O's bond to Nb, of 1.99 Å, lengthens by 0.16 Å, its bond to Mg, of 2.00 Å, lengthens by 0.02 Å, and its 4 bonds to Sr, of 2.54 to 3.02 Å, change by between −0.02 and +0.11 Å.", "At a charge of 0 the defect can capture an electron from the conduction-band bottom, which frees 3.42 eV. The atoms then move, by 2.8 amu^½ Å in mass-weighted distance, and give 1.12 eV to phonons, so the emission peaks at 2.30 eV. Of that relaxation, 0.40 eV is the correction for the cell's size, mostly for the ions' polarisation beyond it. The motion and its forces are only those within the cell. By the forces that set off that motion, the phonons' mean energy is 51 meV, and so the Huang–Rhys factor is 22. That makes the band 0.56 eV wide at half its height in the cold, and 0.65 eV at 300 K. The two states' parabolas cross 1.2 eV up, which is the classical barrier to capture without light. Any error in HSE06's gap passes into these energies. Stiff modes rule the phonons' mean energy, so the Huang–Rhys factor is a lower bound. This isn't the light of a transition within Nb's own d or f shells, which wasn't calculated. The electron is taken from its band's edge, though by this method it first traps itself in this crystal, by 0.40 eV, which would lower the zero-phonon line by as much. In our tests in GaN, this method's emission peaks were 0.15 to 0.9 eV too low.", "By this method a hole also traps itself in the perfect crystal, by 0.57 eV, so no more than the rest of its depth binds it to the defect.", "O₂ is taken as no richer than at 1000 K and 1 bar, and all else is at 0 K. With the Fermi level less than 2.23 eV below the conduction-band bottom its energy is below zero, so it would form until it had pushed the Fermi level back.", "The charge 0 is stable by only 0.25 eV, which is within this method's error, so it may not be stable at all. This Nb has no valence electron left to give once the defect's charge is −1, so at +1 the further holes are on the host's atoms. Only the nearest neighbours are listed, so longer bonds may be left out. In such a compound of W, HSE06's gap may be too wide as well as too narrow, and the levels' depths err with it. The edges' error also passes into the formation energies of charged states, and of those with a shallow or localised carrier.", "With two or more holes, this defect may have a lower structure than the search found, since two O atoms can then bond, and not every pair was tried. So the values that this is likeliest to change aren't given, and the others are for the structures that were found."]}, "run_times": {"this_property": ["Our DFT code, HSE06 single point with band energies (10 atoms, 4×4×4 k-mesh, bands at 5 k-points): 20 s on 16 vCPUs (AMD EPYC).", "Our DFT code, r²SCAN single point with band energies, 2 runs (10 atoms, 6×6×6 k-mesh): 6 s (bands at 4 k-points) and 18 s (bands at 16 k-points) on 4 vCPUs.", "Our DFT code, r²SCAN DFPT Γ-point phonons, permittivity and Born charges with their ground state (10 atoms, 4×4×4 k-mesh, further k-points of its own for the field's response): 9 s on 16 vCPUs (AMD EPYC).", "pydefect, finite-size charge corrections, 16 runs: 2 to 6 s each on 4 vCPUs, summing to 47 s.", "Our DFT code, r²SCAN single point, 5 runs (60 atoms, 1 k-point): from 27 s to 75 s (spin-polarised) on 4 vCPUs (Intel Xeon), summing to 3.6 min.", "Its runs, timed or not, include those on the perfect crystal, and any on an element, but not those behind its hull of competing phases."]}}